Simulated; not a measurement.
{"formula": "LuRu3O9", "space_group": "P2_1/m", "property": "dielectric response", "method": {"name": "r²SCAN finite displacements for the vibrations and the Born charges, by forces and Berry phases, and PBEsol+U (U = 3.5 eV on Ru) perturbation theory for the electronic permittivity, at 0 K, in its magnetic order", "program": "dft", "known_error": "In our tests on magnetic insulators, nearly all with a U, PBEsol's electronic permittivity on its own structures was typically 17% above the measured one (17 crystals, whose mean errors ran from 5 to 40%), and in CrN, where it stood in as it does here, both permittivities were about 35% above those of one measured film, but no tested crystal had a moment on a 4d or 5d metal."}, "notes": ["The indices and the reflectance, at normal incidence, hold well below the gap and above the vibrations, and the polarisability is by Clausius and Mossotti's relation. A single permittivity is a mean over directions, and the single index and the reflectance follow from the mean electronic permittivity. The principal indices are listed lowest first, and the birefringence is their spread.", "Tensors have x along a and y in the plane of a and b, and a Born tensor is that of the atom at its site's listed position, with a row for each direction of the field. An element's sites are numbered in the structure's order.", "The listed frequencies are harmonic, at Γ and transverse, with each degenerate set given once, and a negative one is imaginary. Stability away from Γ wasn't calculated.", "The remaining notes are on the crystal's structure and ground state.", "r²SCAN can choose the wrong magnetic order, or give one to a crystal that really has none."], "caution": "Some of these results are doubtful; see the notes after them.", "values": {"static_permittivity": null, "electronic_permittivity": 19.4, "ionic_permittivity": null, "refractive_index": 4.4, "principal_refractive_indices": [3.661, 4.354, 5.069], "birefringence": 1.408, "reflectance_below_the_gap": 0.396, "electronic_polarisability_Å3_per_formula_unit": 30.1, "static_permittivity_tensor": null, "electronic_permittivity_tensor": [[17.3, 0, 2.5], [0, 25.7, 0], [2.5, 0, 15.1]], "born_charges_e": [{"site": "Lu", "mean": 4.51, "tensor": [[5.46, 0, 0.99], [0, 3.77, 0], [0.67, 0, 4.29]]}, {"site": "Ru1", "mean": 11.92, "tensor": [[9.75, -2.03, -2.26], [5.25, 19.21, -0.74], [2.59, -0.33, 6.81]]}, {"site": "Ru2", "mean": 6.92, "tensor": [[5.61, 0.79, -0.12], [-1.62, 8.56, -0.54], [-0.82, -0.14, 6.57]]}, {"site": "O1", "mean": -5.54, "tensor": [[-1.69, 0, 0.6], [0, -14.18, 0], [-0.07, 0, -0.76]]}, {"site": "O2", "mean": -3.14, "tensor": [[-1.43, 0, -0.93], [0, -6.01, 0], [-0.98, 0, -1.97]]}, {"site": "O3", "mean": -3.25, "tensor": [[-1.98, 0, 0.47], [0, -6.3, 0], [1.12, 0, -1.46]]}, {"site": "O4", "mean": -3.3, "tensor": [[-4.7, 0.22, 2.72], [1.45, -2.48, 0.07], [0.9, 0.06, -2.72]]}, {"site": "O5", "mean": -3.11, "tensor": [[-2.85, 0.23, -0.4], [0.06, -1.93, -0.27], [0.79, -0.21, -4.56]]}, {"site": "O6", "mean": -2.75, "tensor": [[-3.11, -0.24, -1.64], [0.19, -2.4, 0.77], [-2.54, -0.01, -2.75]]}], "infrared_active_frequencies_cm-1": [-107, 100, 125, 132, 133, 148, 165, 191, 219, 230, 248, 261, 266, 275, 285, 301, 322, 334, 349, 354, 359, 378, 397, 399, 420, 429, 442, 467, 468, 484, 495, 510, 575, 589, 605, 641, 689, 727, 748], "permittivity_that_each_adds": null, "other_optical_frequencies_cm-1": [101, 127, 128, 147, 184, 210, 227, 243, 243, 265, 280, 282, 297, 301, 317, 346, 353, 364, 366, 396, 411, 426, 447, 472, 477, 502, 504, 541, 587, 607, 636, 670, 685, 731, 791, 798], "highest_polar_longitudinal_frequency_cm-1": 762}, "structure": {"cell": {"a": 5.101, "b": 7.23, "c": 7.981, "beta": 94.18}, "sites": [["Lu", "2e", 0.0343, 0.25, 0.4319], ["Ru", "2a", 0, 0, 0], ["Ru", "4f", 0.4633, 0.0045, 0.6939], ["O", "2e", 0.11, 0.25, 0.9848], ["O", "2e", 0.3237, 0.25, 0.6601], ["O", "2e", 0.4065, 0.25, 0.305], ["O", "4f", 0.1467, 0.5676, 0.7864], ["O", "4f", 0.2552, 0.5437, 0.4694], ["O", "4f", 0.3222, 0.5603, 0.1203]], "relaxed_in": "r²SCAN", "starting_structure": "a guess, made by putting other elements into another crystal's structure, and relaxing or resizing it with learned potentials"}, "ground_state": {"method": "r²SCAN", "program": "dft", "energy_above_hull_meV_per_atom": 0, "magnetic_order": "antiferromagnetic"}, "notes_on_the_results": {"notes": ["Perturbation theory here doesn't take r²SCAN with spin, so the electronic permittivity is PBEsol+U's, on the same structure. HSE06 gave no electronic permittivity. The response to a field didn't converge with the k-points of our usual mesh, and no finer one was run. So PBEsol stood in for HSE06, with a U of 3.5 eV on Ru. In our tests PBEsol+U's value was 8 to 34% above HSE06's in seven magnets, and 81% in one with a narrow gap, so it doesn't compare well with another crystal's in HSE06.", "The static permittivity is too unsure to count as a result. A vibration at Γ is imaginary, at 107i cm⁻¹, so in r²SCAN the crystal would distort, unless zero-point motion or heat holds it. The ions' response holds only at a minimum. Moving the atoms along the vibration at 107i cm⁻¹ would lower the space group to P2_1. From the electrons and the real vibrations alone, the static permittivity would be 109 along b, and from 30.3 to 44.4 in the plane of a and c, with a mean of 61.1. That leaves out a polar vibration that came out imaginary or at zero, so a real crystal's value may be far higher for a field along that vibration's dipole.", "The lowest optical vibration's kinetic energy is 74% Ru and 25% O, and the highest one's 97% O.", "By site, the lowest vibration's kinetic energy is 71% Ru1 and 12% O6.", "With so narrow a gap the electronic permittivity can be far off.", "Whether it has a gap depends on its magnetic state, since it is a metal in at least one other that was tried.", "The structure's symmetry forbids piezoelectricity.", "For comparison, the crystal was relaxed again and calculated wholly in PBEsol, with a U of 3.5 eV on Ru. Its volume there is 0.8% smaller. Its gap on the k-mesh is then 0.51 eV. That gives a mean electronic permittivity of 19.57 and a static one of 61.1, with the lowest vibration at 94 cm⁻¹. That relaxation, and any run in PBEsol with phonons or Berry phases, count in this record's times, but not in its values.", "The remaining notes are on the crystal's structure and ground state.", "Without a U, the gap in r²SCAN of a compound with moments on an open d shell can be several times too narrow.", "The ground state leaves out spin–orbit coupling, which is strong on Ru, and can change or remove the moments, and with them the order and any gap."]}, "run_times": {"this_property": ["r²SCAN finite-difference Γ-point phonons with their ground state (52 atoms, 72 k-points, spin-polarised): 60 min on 16 vCPUs (AMD EPYC).", "r²SCAN single point with Berry-phase polarisation, 44 runs (52 atoms, 120 k-points, spin-polarised): 68 s to 5.3 min each on 16 vCPUs (AMD EPYC), summing to 2.9 h.", "HSE06 single point (52 atoms, 12 k-points, spin-polarised): 87 s on 16 vCPUs (AMD EPYC).", "HSE06 DFPT permittivity and Born charges with their ground state (52 atoms, 12 k-points, spin-polarised): 2.7 h on 32 vCPUs (AMD EPYC).", "PBEsol+U single point, 3 runs (52 atoms, spin-polarised): from 16 s (20 k-points) to 55 s (96 k-points) on 16 vCPUs (AMD EPYC), summing to 1.8 min.", "PBEsol+U single point (52 atoms, 72 k-points, spin-polarised): 27 s on 16 vCPUs (AMD EPYC).", "PBEsol+U single point with band energies, 3 runs (52 atoms, 72 k-points, spin-polarised): from 58 s (bands at 34 k-points) to 90 s (bands at 93 k-points) on 16 vCPUs (AMD EPYC), summing to 3.5 min.", "PBEsol+U DFPT permittivity and Born charges with their ground state (52 atoms, 72 k-points, further k-points of its own for the field's response, spin-polarised): 8.6 min on 16 vCPUs (AMD EPYC).", "PBEsol+U relaxation (52 atoms, 32 k-points, spin-polarised, 5 steps): 37 s on 16 vCPUs (AMD EPYC).", "PBEsol+U single point with band energies, 3 runs (52 atoms, 72 k-points, spin-polarised): from 67 s (bands at 34 k-points) to 2.4 min (bands at 93 k-points) on 16 vCPUs (AMD EPYC), summing to 4.8 min.", "PBEsol+U DFPT Γ-point phonons, permittivity and Born charges with their ground state (52 atoms, 72 k-points, further k-points of its own for the field's response, spin-polarised): 34 min on 16 vCPUs (AMD EPYC).", "Together these used 164 vCPU-hours."]}}